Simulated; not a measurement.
{"formula": "CaC2O2N2", "space_group": "R3c", "property": "Pockels effect", "method": {"name": "r²SCAN perturbation theory for χ⁽²⁾, the Raman tensors, the Born charges and the vibrations at Γ, in a clamped cell at 0 K and at low optical frequency", "program": "The DFT code, with our own scripts for combining those by Veithen, Gonze and Ghosez's formula", "known_error": "The error of these figures isn't known, since our tests against measurement counted no such run."}, "notes": ["A direction in square brackets is a lattice vector's.", "The remaining notes are on the crystal's structure and ground state.", "The gap in r²SCAN is typically 20 to 30% too narrow, by our tests."], "structure": {"cell": {"a": 11.503, "c": 12.074}, "sites": [["Ca", "18b", 0.0063, 0.3585, 0], ["C", "18b", 0.122, 0.0158, 0.1428], ["C", "18b", 0.1307, 0.0441, 0.883], ["O", "18b", 0.1261, 0.4242, 0.8152], ["O", "18b", 0.1663, 0.4086, 0.5448], ["N", "18b", 0.0165, 0.1263, 0.6417], ["N", "18b", 0.0461, 0.1353, 0.3842]], "relaxed_in": "r²SCAN", "starting_structure": "a calculated one from the Materials Project"}, "values": {"largest_r_pm_per_V": null, "largest_n3r_pm_per_V": null, "largest_n3r_over_the_permittivity_along_the_field_pm_per_V": null}, "ground_state": {"method": "r²SCAN", "program": "dft", "energy_above_hull_meV_per_atom": 6, "magnetic_order": "none"}, "notes_on_the_results": {"notes": ["This run failed a check, so its figures are only in these notes, as calculated, and aren't given as values. The polar vibrations' springs are so weak, above all that of the one at 49 cm⁻¹, that an error of 0.06 eV/Å² in the force constants could change the result by more than a quarter. That vibration's kinetic energy is 44% O, 34% Ca, 11% N and 11% C.", "The electrons' response keeps r²SCAN's own gap, which is about 4.3 eV on its k-mesh, though a mesh can miss the band edges. The cell is clamped, as above its acoustic resonances, so the part that a piezoelectric strain adds is left out.", "r in pm/V, with its electrons' and its ions' parts in brackets, and x along a and z along c: r₅₁ = −4.95 (−0.12, −4.83), r₂₂ = +2.18 (+1.15, +1.03), r₁₃ = −0.47 (−0.08, −0.39), r₃₃ = −0.07 (−0.15, +0.09), and symmetry gives the rest.", "The largest coefficient for any polarisation of the light and direction of the field is 6.17 pm/V, for light polarised at θ = 51° from z and φ = 30° from x, and a field at θ = 87° from z and φ = 30° from x. The clamped permittivity along that field is 10.5.", "Of that coefficient, taken as positive, the electrons give +0.82 pm/V and the ions +5.35. The ions' largest part comes from the vibration at 49 cm⁻¹ (+5.00 pm/V, with its kinetic energy 44% on O, 34% on Ca, 11% on N and 11% on C). An assumed error of 0.06 eV/Å² in the force constants could change the largest r by about 1.93 pm/V.", "The electrons' refractive index n at low frequency is 1.869 for light polarised across c and 1.563 along it. A field E changes the refractive index n by −n³rE/2.", "The product n³r reaches 33.2 pm/V, for light polarised along [1 −1 −1] and a field at θ = 87° from z and φ = 150° from x. There n is 1.769 and r is 6.00 pm/V, of which the electrons give +0.95 pm/V and the ions +5.05. The ions' largest part comes from the vibration at 49 cm⁻¹ (+4.53 pm/V, with its kinetic energy 44% on O, 34% on Ca, 11% on N and 11% on C). An assumed error of 0.06 eV/Å² in the force constants could change the r in the largest n³r by about 1.75 pm/V.", "The ratio of n³r to the clamped permittivity along the field reaches 3.18 pm/V, for about the same light and field as n³r. That permittivity is 10.4."]}, "run_times": {"this_property": ["r²SCAN DFPT Raman tensors and χ⁽²⁾ with their ground state (42 atoms, 2×2×2 k-mesh, 3×3×3 k-mesh for the density and further k-points of its own for the field's response): 97 s on 16 vCPUs (AMD EPYC).", "r²SCAN DFPT Γ-point phonons, permittivity and Born charges with their ground state (42 atoms, 3×3×3 k-mesh, further k-points of its own for the field's response): 2.7 min on 16 vCPUs (AMD EPYC).", "Together these used 69 vCPU-minutes."]}}